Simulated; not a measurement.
{"material": "amorphous SiO₂/largely crystalline HfO₂ with an oxide layer of 50% Mo and 50% Pm", "family": "dipole layers between amorphous silica and largely crystalline hafnia", "design": {"dopant": "Mo", "codopant": "Pm", "share": 50}, "added_cations_1e14_per_cm2": {"Mo": 3.63, "Pm": 3.63}, "method": "Learned potentials made this structure. NEP89 quenched the two films, and PET-MAD relaxed them, and then, with every mass set to 25 u, melted the middle of the stack at 5000 K, held it at 3200 K for 4.5 ps, cooled it to 1400 K in 9 ps and then to 100 K, and relaxed it. r²SCAN in our DFT code at 500 eV (PAW, Γ point, dipole correction) then relaxed it for up to 12 steps, towards 0.12 eV/Å. Atoms tagged 0 stayed where the potentials put them, and those tagged 2 moved as one body. The undoped stacks' and crystalline oxides' values were calculated beforehand in our DFT code, with the same PAW files. A threshold shift is the vacuum step of a blank, which is the same stack with a layer of HfO₂, less this stack's. The learned potential is poor for open 4f shells, so it melted La in place of Pm, and only the DFT relaxation tells the two apart. There Pm is trivalent, with its 4f electrons held in the core, so their levels are left out of the gap.", "check_against_measurements": "This method missed its check: for six elements, differences between mean shifts were 0.32 V off, where 0.25 was allowed and predicting no change gives 0.44. That supports a large change's direction, and not its size. The other quantities are unchecked. No measured shift was compared for Mo. No measured shift was compared for Pm.", "limits": "There is no silicon channel, gate metal or fixed charge, and the layer was put at the interface by hand. The potentials have no explicit long-range electrostatics. PET-MAD's energies favour large dipoles more than r²SCAN's do, so it probably exaggerates differences between layers. The slab's free faces can set its gap. The melt's height is fixed by an assumed volume for each oxide, which the added thickness mostly repeats.", "note": "This is one small glass. Its step scatters from glass to glass by 0.6 to 1.2 V, depending on the layer, so only the mean of many is a prediction. A state's shares are as our DFT code divides it among the atoms, and another division would give other shares.", "caution": "Some of these results are doubtful; see the notes after them.", "zero_of_the_shifts": "The blank only adds HfO₂ to HfO₂, which should shift nothing, yet its vacuum step lies 0.26 ± 0.05 V from that of the stack with no layer, for an unknown cause. So the zero of these shifts is unsure by about that much, and those from the blank were mostly more negative than the measured ones.", "threshold_shift_of_all_cells_V": {"mean": -0.366, "standard_error": 0.074, "cells": 124, "mean_from_the_stack_with_no_layer": -0.095}, "r2SCAN": {"vacuum_step_hafnia_less_silica_eV": -0.522, "slab_gap_eV": 3.258, "highest_filled_state_shares": {"O": 0.95, "Si": 0.0, "Hf": 0.03, "Pm": 0.01, "Mo": 0.0}, "lowest_empty_state_shares": {"O": 0.39, "Si": 0.0, "Hf": 0.03, "Pm": 0.04, "Mo": 0.54}, "threshold_shift_V": -0.744, "largest_force_left_eV_per_angstrom": 1.322, "dopants": {"Mo": {"effective_coordination_number": 3.95, "oxygen_bond_angstrom": 1.797, "share_of_its_oxygens_on_Si": 0.0, "share_of_its_oxygens_on_Hf": 0.33}, "Pm": {"effective_coordination_number": 5.65, "oxygen_bond_angstrom": 2.374, "share_of_its_oxygens_on_Si": 0.16, "share_of_its_oxygens_on_Hf": 0.26}}, "Si_O_Si_bridges": 47, "oxygens_on_one_Si": 2, "O_O_bonds": 0}, "structure_from_the_learned_potentials": {"cell_angstrom": [10.5, 10.5, 30.0], "elements": "O O Si O O O O O O Si Si O Si Si Si O O O Si O O O Si O O O Si Si O O Si O O O Si O Si O O Si O O O O O Si O Si O Si Si O O Si Si Si O O O O O Si O O O O Si Si O O O O Hf O O Hf Hf O O Hf O O O Hf O O O O O O O O O Hf O O O Hf Hf O O Hf O Hf O O Hf O Hf O Hf O O O Hf O Hf Hf O O O O O Hf Hf O Hf Hf Hf Hf O O O O O O Hf O O O O Hf O O O O Pm O O Pm Mo O Pm O O O O O O Pm O O O O O O Mo Mo O Mo", "tags": "01111011100000101111101111100001011011100010001001100011011011101101010121122121111122211211222211222111122221212111122222112112111111221122222211111111111111111111111111", "positions_angstrom": [[4.499, 5.243, 8.032], [1.734, 2.222, 9.797], [5.47, 4.319, 11.861], [7.118, 8.0, 13.045], [2.652, 8.253, 11.62], [5.368, 9.921, 7.862], [6.599, 5.354, 12.344], [9.095, 0.336, 9.542], [10.228, 6.33, 10.415], [0.792, 3.009, 8.683], [7.914, 2.068, 6.408], [8.447, 5.785, 8.542], [2.76, 0.124, 5.668], [0.438, 2.083, 5.898], [9.202, 6.989, 9.33], [2.792, 8.955, 5.254], [1.271, 5.572, 12.356], [9.843, 8.17, 8.311], [10.472, 6.563, 12.032], [8.526, 8.248, 10.232], [0.61, 9.442, 10.145], [0.823, 3.657, 5.513], [3.986, 8.372, 10.719], [5.908, 1.078, 9.888], [10.003, 7.849, 17.906], [7.902, 2.264, 10.956], [1.426, 1.756, 11.358], [3.788, 9.513, 8.056], [1.086, 4.467, 7.964], [6.609, 2.054, 5.403], [2.963, 7.455, 6.085], [4.394, 6.974, 10.036], [4.731, 3.863, 5.778], [5.708, 2.706, 12.158], [4.209, 5.427, 9.594], [4.02, 1.155, 5.249], [2.478, 4.578, 11.864], [0.321, 8.159, 12.364], [5.152, 8.88, 11.652], [8.201, 5.135, 7.085], [9.337, 1.757, 5.655], [6.716, 5.608, 6.516], [10.325, 1.628, 11.521], [8.079, 3.522, 7.112], [2.84, 0.066, 7.287], [6.01, 0.874, 8.278], [5.343, 4.488, 10.27], [5.057, 2.26, 5.936], [9.622, 5.495, 6.314], [9.271, 1.785, 10.304], [6.532, 1.514, 11.336], [3.342, 8.028, 7.562], [1.396, 0.926, 5.208], [5.08, 5.308, 6.503], [1.33, 9.177, 11.553], [7.499, 6.401, 13.271], [7.493, 1.018, 7.599], [1.86, 0.238, 11.99], [3.996, 4.684, 12.584], [1.676, 6.366, 6.102], [2.799, 4.911, 10.278], [6.15, 9.301, 12.837], [9.813, 2.997, 9.37], [4.261, 6.503, 5.705], [3.576, 9.512, 9.647], [9.084, 6.234, 12.812], [0.707, 5.04, 6.452], [9.611, 9.306, 9.525], [0.707, 1.94, 7.48], [2.072, 3.01, 12.163], [5.08, 1.998, 7.549], [6.814, 0.207, 12.254], [9.206, 4.652, 23.253], [5.767, 10.184, 21.181], [4.14, 10.184, 19.208], [3.955, 2.066, 24.359], [7.455, 2.067, 24.361], [0.446, 2.356, 19.1], [5.704, 6.015, 24.734], [2.497, 8.954, 18.882], [2.265, 10.184, 21.039], [5.739, 7.429, 21.071], [7.361, 7.643, 19.033], [9.122, 8.97, 19.399], [0.451, 8.789, 22.977], [9.207, 3.21, 24.783], [3.954, 8.788, 22.974], [2.051, 3.59, 17.26], [8.265, 8.457, 15.896], [3.959, 6.067, 22.775], [8.356, 0.812, 16.59], [0.407, 4.918, 19.179], [7.449, 8.787, 22.976], [9.199, 9.901, 23.26], [7.453, 6.068, 22.775], [9.2, 0.767, 24.733], [2.209, 4.956, 21.113], [0.481, 6.19, 20.692], [5.702, 9.905, 23.263], [7.459, 3.538, 22.967], [2.204, 3.208, 24.777], [0.524, 0.942, 20.598], [5.729, 2.207, 20.831], [5.606, 3.673, 19.312], [7.519, 4.95, 19.213], [0.455, 6.069, 22.774], [5.707, 4.655, 23.252], [5.703, 0.77, 24.74], [0.451, 7.312, 24.363], [9.187, 10.146, 21.078], [3.953, 7.313, 24.363], [3.258, 7.746, 14.766], [9.199, 8.456, 24.788], [5.682, 4.929, 21.038], [9.264, 3.588, 19.395], [1.996, 7.448, 20.286], [7.472, 6.273, 20.685], [0.453, 2.065, 24.357], [2.202, 6.013, 24.73], [3.957, 3.537, 22.965], [2.203, 0.766, 24.73], [0.451, 0.818, 22.774], [5.457, 7.566, 16.73], [7.424, 1.092, 20.624], [7.449, 7.312, 24.364], [4.17, 7.687, 19.123], [2.182, 3.61, 19.349], [2.202, 9.9, 23.258], [5.737, 8.843, 19.678], [3.914, 6.295, 20.614], [3.927, 2.463, 19.081], [9.162, 2.142, 20.836], [9.189, 4.901, 21.135], [9.325, 7.43, 20.662], [3.96, 0.818, 22.776], [2.202, 8.456, 24.786], [3.929, 1.096, 20.657], [7.395, 10.134, 19.101], [7.45, 0.818, 22.777], [0.455, 3.538, 22.963], [5.7, 8.459, 24.792], [2.206, 4.652, 23.252], [9.203, 6.015, 24.732], [5.705, 3.212, 24.778], [7.13, 5.922, 14.748], [0.433, 3.351, 14.842], [7.497, 5.967, 16.965], [3.108, 2.158, 14.925], [7.4, 2.375, 18.921], [2.727, 10.099, 14.902], [9.971, 7.946, 16.091], [0.518, 9.902, 19.146], [6.277, 9.834, 16.334], [1.082, 0.944, 16.214], [5.395, 9.735, 14.205], [3.459, 9.43, 16.859], [6.028, 4.094, 17.268], [3.808, 5.461, 16.027], [7.367, 3.02, 15.124], [5.009, 3.562, 15.278], [5.842, 1.586, 16.657], [8.863, 3.649, 17.309], [3.904, 4.954, 19.152], [2.191, 7.363, 17.43], [0.645, 8.912, 15.207], [9.942, 6.297, 15.63], [7.6, 2.378, 16.746], [1.562, 2.593, 15.852], [2.185, 2.209, 20.881], [3.664, 7.188, 16.371]]}, "structure_after_r2SCAN": {"cell_angstrom": [10.5, 10.5, 30.0], "elements": "O O Si O O O O O O Si Si O Si Si Si O O O Si O O O Si O O O Si Si O O Si O O O Si O Si O O Si O O O O O Si O Si O Si Si O O Si Si Si O O O O O Si O O O O Si Si O O O O Hf O O Hf Hf O O Hf O O O Hf O O O O O O O O O Hf O O O Hf Hf O O Hf O Hf O O Hf O Hf O Hf O O O Hf O Hf Hf O O O O O Hf Hf O Hf Hf Hf Hf O O O O O O Hf O O O O Hf O O O O Pm O O Pm Mo O Pm O O O O O O Pm O O O O O O Mo Mo O Mo", "tags": "01111011100000101111101111100001011011100010001001100011011011101101010121122121111122211211222211222111122221212111122222112112111111221122222211111111111111111111111111", "positions_angstrom": [[4.499, 5.243, 8.032], [1.746, 2.204, 9.76], [5.495, 4.192, 11.922], [7.125, 7.772, 12.736], [2.623, 8.166, 11.582], [5.368, 9.921, 7.862], [6.642, 4.982, 12.804], [9.139, 0.336, 9.5], [10.336, 6.347, 10.299], [0.792, 3.009, 8.683], [7.914, 2.068, 6.408], [8.447, 5.785, 8.542], [2.76, 0.124, 5.668], [0.438, 2.083, 5.898], [9.249, 6.997, 9.28], [2.792, 8.955, 5.254], [1.328, 5.509, 12.259], [9.89, 8.195, 8.29], [10.542, 6.482, 11.929], [8.534, 8.222, 10.184], [0.585, 9.406, 10.235], [0.823, 3.657, 5.513], [3.999, 8.406, 10.781], [5.887, 1.077, 9.855], [10.938, 9.062, 16.93], [7.942, 2.301, 10.874], [1.475, 1.704, 11.321], [3.788, 9.513, 8.056], [1.086, 4.467, 7.964], [6.609, 2.054, 5.403], [2.963, 7.455, 6.085], [4.542, 7.035, 10.102], [4.731, 3.863, 5.778], [5.713, 2.556, 12.044], [4.343, 5.48, 9.633], [4.02, 1.155, 5.249], [2.557, 4.519, 11.834], [0.298, 8.068, 12.382], [4.988, 9.067, 11.871], [8.201, 5.135, 7.085], [9.337, 1.757, 5.655], [6.716, 5.608, 6.516], [10.367, 1.6, 11.497], [8.079, 3.522, 7.112], [2.84, 0.066, 7.287], [6.01, 0.874, 8.278], [5.547, 4.646, 10.353], [5.057, 2.26, 5.936], [9.622, 5.495, 6.314], [9.321, 1.776, 10.281], [6.629, 1.452, 11.242], [3.342, 8.028, 7.562], [1.396, 0.926, 5.208], [5.08, 5.308, 6.503], [1.343, 9.142, 11.636], [7.655, 6.28, 13.257], [7.493, 1.018, 7.599], [1.924, 0.207, 11.93], [4.04, 4.624, 12.561], [1.676, 6.366, 6.102], [2.945, 4.891, 10.261], [6.418, 9.262, 12.696], [9.828, 3.014, 9.364], [4.261, 6.503, 5.705], [3.601, 9.501, 9.653], [9.134, 6.047, 12.603], [0.707, 5.04, 6.452], [9.636, 9.298, 9.531], [0.707, 1.94, 7.48], [2.135, 2.956, 12.1], [5.08, 1.998, 7.549], [7.119, 0.048, 11.918], [10.845, 4.852, 23.014], [7.408, 10.352, 20.907], [5.738, 10.424, 19.011], [5.593, 2.266, 24.12], [9.093, 2.266, 24.122], [2.084, 2.587, 18.8], [7.342, 6.215, 24.495], [3.992, 9.275, 18.908], [3.871, 10.388, 20.815], [7.345, 7.634, 20.704], [9.008, 7.872, 18.771], [10.678, 9.266, 19.055], [2.089, 8.989, 22.738], [10.846, 3.41, 24.544], [5.593, 8.988, 22.735], [3.943, 3.762, 17.011], [9.243, 9.332, 14.689], [5.597, 6.266, 22.536], [9.548, 1.186, 16.164], [2.061, 5.128, 18.909], [9.087, 8.987, 22.737], [10.838, 10.101, 23.021], [9.091, 6.268, 22.536], [10.838, 0.966, 24.494], [3.833, 5.124, 20.883], [2.121, 6.358, 20.468], [7.341, 10.105, 23.024], [9.098, 3.738, 22.728], [3.842, 3.408, 24.538], [2.088, 1.214, 20.356], [7.358, 2.413, 20.707], [7.273, 3.878, 19.211], [9.195, 5.258, 18.924], [2.093, 6.269, 22.535], [7.346, 4.854, 23.013], [7.342, 0.97, 24.501], [2.09, 7.512, 24.124], [10.755, 10.366, 20.806], [5.592, 7.512, 24.124], [4.543, 7.963, 14.965], [10.837, 8.656, 24.549], [7.414, 5.138, 20.848], [10.872, 3.822, 19.092], [3.648, 7.666, 20.276], [9.134, 6.518, 20.432], [2.091, 2.265, 24.118], [3.841, 6.213, 24.491], [5.595, 3.737, 22.726], [3.841, 0.966, 24.491], [2.089, 1.018, 22.535], [7.027, 8.369, 16.868], [9.036, 1.286, 20.387], [9.088, 7.512, 24.125], [5.657, 7.914, 18.866], [3.84, 3.82, 19.134], [3.841, 10.1, 23.019], [7.322, 9.056, 19.285], [5.514, 6.546, 20.408], [5.604, 2.697, 18.926], [10.804, 2.374, 20.558], [10.83, 5.123, 20.883], [11.052, 7.633, 20.182], [5.599, 1.018, 22.537], [3.841, 8.655, 24.547], [5.589, 1.316, 20.449], [8.963, 10.399, 18.818], [9.089, 1.018, 22.538], [2.093, 3.738, 22.724], [7.338, 8.659, 24.553], [3.845, 4.852, 23.013], [10.842, 6.215, 24.493], [7.344, 3.412, 24.539], [7.604, 6.092, 14.842], [2.039, 3.862, 14.816], [8.653, 6.453, 16.847], [4.484, 2.329, 14.719], [8.982, 2.641, 18.754], [3.823, 10.253, 14.898], [10.787, 8.651, 15.185], [2.089, 10.138, 18.938], [7.518, 10.413, 15.951], [2.328, 1.248, 15.972], [6.167, 9.963, 14.16], [4.646, 9.783, 16.866], [7.652, 4.384, 17.166], [5.582, 6.023, 16.482], [8.634, 3.477, 14.833], [6.258, 4.053, 15.427], [7.12, 2.078, 16.422], [10.413, 3.822, 17.015], [5.565, 5.167, 19.02], [3.506, 7.656, 17.53], [1.773, 9.232, 14.359], [10.512, 6.892, 15.304], [8.981, 2.829, 16.416], [3.053, 2.842, 15.708], [3.79, 2.395, 20.632], [5.067, 7.701, 16.619]]}, "notes_on_the_results": {"known_limit": "Where our DFT code holds a lanthanide's 4f shell in the core, it uses pslibrary's PAW files with an added f projector. That projector was set by agreement with VASP, so a repeat in VASP isn't wholly independent. "}, "run_times": ["melt and quench of 2 cells with the learned potential PET-MAD, 64 runs (170 atoms): 2,472 to 7,018 s each on 4 vCPUs (AMD EPYC, Intel Xeon).", "r²SCAN relaxation in our DFT code, 126 runs (170 atoms): 130 to 1,284 s each on 16 vCPUs (AMD EPYC, Intel Xeon).", "HSE06 single point in our DFT code, 4 runs (170 atoms): 498 to 1,972 s each on 16 vCPUs (AMD EPYC, Intel Xeon)."]}